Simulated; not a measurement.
{"formula": "NaLi3Pa2Te6", "space_group": "C2/m", "property": "band gap", "method": {"name": "HSE06, without phonons or spin–orbit coupling", "program": "dft", "known_error": "We have no test on such magnets, and in our tests on four magnetic dioxides of actinides HSE06 missed the measured gap by 0.3 eV on average."}, "notes": ["Whether the gap is direct is judged in the zone of the magnetic cell, which is twice as large as the crystal's primitive cell and folds its bands.", "Spin–orbit coupling, which is left out, splits a partly filled f shell, and may change this gap markedly.", "The remaining notes are on the crystal's structure and ground state.", "Few compounds of Pa have been made, so a missing competing phase is likelier than usual.", "A partly filled 5f shell has several states in r²SCAN, and a calculation can end in one that is up to 0.1 eV per atom above the lowest, with another gap and another ranking of the magnetic orders.", "r²SCAN+rVV10 can choose the wrong magnetic order, or give one to a crystal that really has none."], "caution": "The crystal's structure or ground state is in some doubt; see the notes after the results.", "values": {"band_gap_eV": 1.47, "gap_type": "direct", "least_direct_gap_eV": 1.47, "band_gap_with_spin_orbit_eV": null}, "structure": {"cell": {"a": 18.76, "b": 4.412, "c": 8.754, "beta": 102.66}, "sites": [["Na", "2a", 0, 0, 0], ["Li", "2c", 0, 0, 0.5], ["Li", "4i", 0.3401, 0, 0.1615], ["Pa", "4i", 0.3427, 0, 0.6777], ["Te", "4i", 0.1689, 0, 0.5814], ["Te", "4i", 0.1746, 0, 0.087], ["Te", "4i", 0.497, 0, 0.2627]], "relaxed_in": "r²SCAN+rVV10", "starting_structure": "a calculated one from the Alexandria database"}, "ground_state": {"method": "r²SCAN+rVV10", "program": "dft", "energy_above_hull_meV_per_atom": 40, "band_gap_eV": 0.64, "band_gap_with_spin_orbit_eV": 0.47, "magnetic_order": "antiferromagnetic"}, "notes_on_the_results": {"notes": ["HSE06 with spin–orbit coupling isn't set up here for magnets. The change that the coupling makes in r²SCAN+rVV10 would leave a gap of 1.30 eV, but what it does to this partly filled shell there needn't hold in HSE06.", "The remaining notes are on the crystal's structure and ground state.", "The ground state's moments on protactinium are the spins alone, without the orbital moments that spin–orbit coupling brings. The real moments on protactinium, and their order, may be quite different, or they may vanish.", "Against the structure on which the magnetic orders were first compared, the lowest one's relaxation strains the crystal by up to 2.7%.", "The ground state's band edges weren't searched for again with spin–orbit coupling, so its gap with that may be too wide."]}, "run_times": {"this_property": ["HSE06 single point with band energies, 2 runs (24 atoms, 18 k-points, bands at 7 k-points, spin-polarised): 42 min to 2.2 h each on 32 vCPUs (Intel Xeon).", "PBEsol+U single point, 2 runs (24 atoms, 6 k-points, spin-polarised): 49 s to 2.6 min each on 4 vCPUs (Intel Xeon).", "PBEsol+U single point (24 atoms, 6 k-points, spin-polarised): 4.5 min on 16 vCPUs (Intel Xeon).", "PBEsol+U search for the lowest filling of the orbitals (24 atoms, 6 k-points, spin-polarised, light settings): 21 min on 4 vCPUs (Intel Xeon).", "Together these used 96 vCPU-hours."]}}